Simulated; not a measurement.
{"formula": "CuZn2GaSe4", "space_group": "I-42m", "property": "point defect", "of": {"defect": "Si on Ga's site"}, "method": {"name": "r²SCAN supercell at one k-point, searched from several starting structures in PBEsol, corrected for its size, and set against HSE06's band edges", "program": "VASP 6.6.1, with our DFT code for the band edges and the permittivity, and pydefect 0.10.1 for the correction", "known_error": "Twenty donors' levels were 0.15 eV from measured ones on average, but the seven deeper than 0.1 eV were 0.4 off and the worst 1.4; formation energies were 0.5 eV off for Schottky and Frenkel pairs, nearly all in halides, and a like calculation of neutral oxygen vacancies was 0.8 eV off."}, "notes": ["Charges from +1 to −1 were calculated, in a supercell of 48 atoms whose images lie 10.5 Å apart. There, at one mean-value k-point, away from Γ, VASP relaxed nine defect structures with PBEsol, and then, with r²SCAN, the best at each charge that the defect held. A relaxation stops, often at its first step in the second functional, once it is predicted to gain under 4 meV more in the first or 8 meV in the second, and that gain is counted. One that runs out of steps may have up to 50 meV left. The size correction (after Kumagai and Oba) uses a static permittivity of 10.3 to 10.5 by axis.", "Only the nearest neighbours are listed, so longer bonds may be left out.", "The remaining notes are on the crystal's structure and ground state.", "r²SCAN puts Cu's and Ag's filled d levels too high, so such a compound's gap is typically 0.6 to 1.1 eV too narrow, and can close."], "structure": {"cell": {"a": 5.641, "c": 11.197}, "sites": [["Cu", "2a", 0, 0, 0], ["Zn", "4d", 0, 0.5, 0.25], ["Ga", "2b", 0, 0, 0.5], ["Se", "8i", 0.2492, 0.2492, 0.1226]], "relaxed_in": "r²SCAN", "starting_structure": "a calculated one from the Materials Project"}, "values": {"host_band_gap_eV": 1.8, "stable_charges": [1, 0], "transition_levels": [{"charges": "+1/0", "above_valence_band_eV": 1.78, "below_conduction_band_eV": 0.02, "kind": "shallow donor"}], "formation_energy_with_fermi_level_at_valence_band_top_eV": {"+1": -0.37, "0": 1.42, "-1": 3.46}, "formation_energy_with_fermi_level_in_mid_gap_eV": 0.53, "growth_for_these_energies": {"favours_the_defect": "most", "chemical_potentials_from_elements_at_0_K_eV": {"Si": -0.3, "Ga": -1.02}, "in_equilibrium_with": ["solid CuGaSe₂ from the Materials Project", "solid Cu₄Si from our own calculations", "solid SiSe₂ from the Materials Project", "solid Cu₃SiSe₄ from OQMD"]}}, "ground_state": {"method": "r²SCAN", "program": "our DFT code", "energy_above_hull_meV_per_atom": 4, "magnetic_order": "none"}, "notes_on_the_results": {"notes": ["Aligned by the mean electrostatic potential, HSE06's valence-band top lies 0.55 eV below r²SCAN's, and its conduction-band bottom 0.22 eV above r²SCAN's, whose gap is 1.04 eV with the supercell's settings. Unless it is said below, a deep level stays put while those edges move, so its depth changes by that edge's shift.", "The level (+1/0) is shallow: no deeper state of its electron was found by a search that began in PBEsol, and a hydrogen-like model with a calculated band mass of 0.12 free-electron masses binds it by roughly 0.016 eV. No negative state was found to be stable in the gap (though the crossing (+1/−1) lies only 0.11 eV inside the conduction band).", "At a charge of +1, it has 4 Se at 2.32 Å, where Ga had 4 Se at 2.43 Å.", "At a charge of −1 it or the atoms near it can rearrange, but the best such structure that was found misses being stable by 0.25 eV where it comes nearest: it has 3 Se at 2.42 to 2.46 Å, 1 Cu at 2.70 Å and 2 Zn at 2.88 to 2.90 Å, where Ga had 4 Se at 2.43 Å (of which 1 Se is now 3.84 Å away), and lies 1.6 Å off the site.", "These energies put the crystal 4 meV per atom above its competing phases of other formulas, which is within the functional's error, so it is taken as level with them, which narrows the chemical potentials' range or fixes them.", "With the Fermi level less than 0.37 eV above the valence-band top its energy is below zero, so it would form until it had pushed the Fermi level back."]}, "run_times": {"this_property": ["Our DFT code, r²SCAN single point (8 atoms, 75 k-points): 8 s on 4 vCPUs (Intel Xeon 6975P-C).", "Our DFT code, HSE06 single point (8 atoms, 75 k-points): 33 s on 16 vCPUs (AMD EPYC).", "Our DFT code, r²SCAN single point with band energies (8 atoms, 5×5×5 k-mesh, bands at 4 k-points): 11 s on 4 vCPUs (AMD EPYC).", "Our DFT code, r²SCAN DFPT Γ-point phonons, permittivity and Born charges with their ground state (8 atoms, 147 k-points, 8×8×8 k-mesh for the density and further k-points of its own for the field's response): 67 s on 16 vCPUs (AMD EPYC).", "pydefect, finite-size charge corrections, 12 runs: 2 to 3 s each on 4 vCPUs (AMD EPYC), summing to 26 s.", "Its runs, timed or not, include those on the perfect crystal, and any on an element, but not those behind its hull of competing phases."]}}